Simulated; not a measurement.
{"formula": "NiSiF6", "space_group": "R-3", "property": "infrared spectrum", "method": {"name": "r²SCAN+U (U = 2.4 eV on Ni), from the harmonic vibrations at Γ and the Born charges, with those charges from Berry phases, and with the electronic permittivity in HSE06", "program": "dft", "known_error": "In our tests of r²SCAN on 200 measured infrared and Raman lines of 41 crystals, half of the frequencies were within 1.6% and nine in ten within 7%, soft ones worst, but no intensity was compared with a measurement; none of those tests was on a magnet."}, "notes": ["In our tests HSE06's electronic permittivity was 5% below the measured one in MnO, and 7 to 25% below PBEsol+U's in four oxides.", "By symmetry, the optical modes are 3Ag + 3Eg, seen in Raman spectra alone; and 4Au + 4Eu, seen in infrared spectra alone.", "Only a few kinds of bond are examined in naming a mode's motion, so it may also stretch others.", "The lines are at their harmonic, transverse frequencies. Stability away from Γ wasn't calculated. Intensities are areas, averaged over directions and for a mole of the formula as it's written. A relative one has the largest as 100, and is null where symmetry forbids the line. Brackets give the direction of the field that is absorbed. Only the main shares of the kinetic energy are given.", "The remaining notes are on the crystal's structure and ground state.", "In our tests on five chlorides and bromides, the gap in r²SCAN with a U was up to 1.5 eV too narrow. We have tested no fluoride, whose gap may be several eV too narrow.", "r²SCAN+U can choose the wrong magnetic order, or give one to a crystal that really has none."], "caution": "The crystal's structure or ground state is in some doubt; see the notes after the results.", "structure": {"cell": {"a": 4.828, "c": 12.817}, "sites": [["Ni", "3a", 0, 0, 0], ["Si", "3b", 0, 0, 0.5], ["F", "18f", 0.0329, 0.397, 0.2428]], "relaxed_in": "r²SCAN+U (U = 2.4 eV on Ni)", "starting_structure": "a calculated one from the Alexandria database"}, "values": {"infrared_active_lines": 8, "strongest_line_cm-1": 701, "its_intensity_km_per_mol": 1365, "total_intensity_km_per_mol": 2867, "highest_polar_longitudinal_frequency_cm-1": 857, "lines": [{"frequency_cm-1": 145, "symmetry": "Eg", "relative_intensity": null, "raman_active": true, "kinetic_energy": "F 100%", "motion": "turns SiF₆ groups"}, {"frequency_cm-1": 216, "symmetry": "Ag", "relative_intensity": null, "raman_active": true, "kinetic_energy": "F 100%", "motion": "turns SiF₆ groups"}, {"frequency_cm-1": 227, "symmetry": "Au (∥ c)", "relative_intensity": 9, "raman_active": false, "kinetic_energy": "Ni 51%, F 49%"}, {"frequency_cm-1": 233, "symmetry": "Eu (⊥ c)", "relative_intensity": 11, "raman_active": false, "kinetic_energy": "F 61%, Ni 37%"}, {"frequency_cm-1": 287, "symmetry": "Eu (⊥ c)", "relative_intensity": 11, "raman_active": false, "kinetic_energy": "F 69%, Ni 27%", "motion": "bends SiF₆ groups"}, {"frequency_cm-1": 335, "symmetry": "Au (∥ c)", "relative_intensity": 7, "raman_active": false, "kinetic_energy": "F 87%", "motion": "bends SiF₆ groups"}, {"frequency_cm-1": 397, "symmetry": "Ag", "relative_intensity": null, "raman_active": true, "kinetic_energy": "F 100%", "motion": "bends SiF₆ groups"}, {"frequency_cm-1": 414, "symmetry": "Eg", "relative_intensity": null, "raman_active": true, "kinetic_energy": "F 100%", "motion": "bends SiF₆ groups"}, {"frequency_cm-1": 484, "symmetry": "Au (∥ c)", "relative_intensity": 1, "raman_active": false, "kinetic_energy": "F 61%, Si 31%", "motion": "bends SiF₆ groups"}, {"frequency_cm-1": 495, "symmetry": "Eg", "relative_intensity": null, "raman_active": true, "kinetic_energy": "F 100%", "motion": "stretches Si–F antisymmetrically"}, {"frequency_cm-1": 505, "symmetry": "Eu (⊥ c)", "relative_intensity": 15, "raman_active": false, "kinetic_energy": "F 62%, Si 32%", "motion": "bends SiF₆ groups"}, {"frequency_cm-1": 701, "symmetry": "Eu (⊥ c)", "relative_intensity": 100, "raman_active": false, "kinetic_energy": "F 51%, Si 49%", "motion": "stretches Si–F antisymmetrically"}, {"frequency_cm-1": 707, "symmetry": "Au (∥ c)", "relative_intensity": 56, "raman_active": false, "kinetic_energy": "Si 54%, F 46%", "motion": "stretches Si–F antisymmetrically"}, {"frequency_cm-1": 711, "symmetry": "Ag", "relative_intensity": null, "raman_active": true, "kinetic_energy": "F 100%", "motion": "stretches Si–F symmetrically"}]}, "ground_state": {"method": "r²SCAN+U", "program": "dft", "energy_above_hull_meV_per_atom": 0, "magnetic_order": "ferromagnetic", "kind_of_order_is_decided_in_this_method": false}, "notes_on_the_results": {"notes": ["The Born charges, as means over directions and each element's atoms, are 2.21 for Ni, 3.78 for Si and −1.00 for F. A line's dipole needn't follow from the mean Born charges, since their principal values run from −1.66 to −0.64 for F.", "The remaining notes are on the crystal's structure and ground state.", "The magnetic order is undecided, since the lowest states are too close to rank with confidence.", "The gap depends on the order: in r²SCAN+U and on the same k-points, another state, with opposed spins and no net moment, has a gap that is 0.18 eV wider."]}, "run_times": {"this_property": ["r²SCAN+U finite-difference Γ-point phonons with their ground state (8 atoms, 100 k-points, spin-polarised): 51 s on 16 vCPUs (Intel Xeon).", "r²SCAN+U single point with Berry-phase polarisation, 9 runs (8 atoms, 5×5×5 k-mesh, spin-polarised): 14 to 37 s each on 4 vCPUs (Intel Xeon), summing to 4.4 min.", "HSE06 single point (8 atoms, 3×3×3 k-mesh, spin-polarised): 5 s on 16 vCPUs (AMD EPYC).", "HSE06 DFPT permittivity and Born charges with their ground state (8 atoms, 3×3×3 k-mesh, further k-points of its own for the field's response, spin-polarised): 30 s on 16 vCPUs (AMD EPYC).", "Together these used 40 vCPU-minutes."]}}